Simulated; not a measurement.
{"material": "amorphous Zn₅₅In₁₆Sn₁₅Si₁₄ oxide", "nominal_atomic_percent": {"In": 6.75, "O": 57.81, "Si": 5.91, "Sn": 6.33, "Zn": 23.21}, "how_its_cells_were_made": "The learned potential PET-MAD-S 1.6 cooled 6 melts of about 99 atoms (starting temperature 2400 to 3000 K) at 54 to 66 K/ps, with its pressure corrected to DFT's, to 45% of their starting temperature, and then to 300 K in a few ps. VASP, in r²SCAN+rVV10 without spin, then relaxed each glass's atoms and volume at 0 K. Springs kept the hot anions from pairing. So fast a quench leaves more disorder than a real glass has, and the composition may really crystallise or unmix.", "cell": "Number 4 of 6. One cell's values scatter about the glass's.", "atoms_in_the_cell": {"In": 6, "O": 56, "Si": 6, "Sn": 6, "Zn": 23}, "structure": {"method": "A learned potential's quench, last relaxed in r²SCAN+rVV10 by our DFT code.", "cubic_cell_side_angstrom": 10.666, "positions_angstrom": {"In": [[3.91, 1.73, 5.69], [8.97, 4.13, 3.98], [6.54, 9.64, 5.71], [9.91, 9.98, 4.3], [2.06, 5.45, 2.34], [1.11, 1.92, 3.29]], "O": [[9.97, 1.6, 7.53], [3.24, 3.61, 9.95], [9.25, 8.23, 2.98], [5.7, 0.81, 5.14], [3.3, 6.52, 0.93], [0.3, 0.9, 5.14], [5.77, 4.46, 9.67], [2.98, 0.07, 6.84], [3.32, 10.2, 1.56], [2.1, 2.53, 6.36], [4.78, 3.84, 4.31], [3.84, 9.14, 9.73], [8.02, 3.94, 7.85], [8.1, 5.81, 10.48], [0.14, 9.61, 7.77], [8.61, 3.26, 0.22], [0.92, 4.72, 0.72], [7.98, 0.69, 1.53], [8.56, 8.94, 0.46], [9.73, 2.4, 3.17], [0.89, 1.87, 1.0], [3.45, 6.53, 3.71], [9.52, 5.6, 2.59], [6.63, 10.32, 10.1], [6.7, 3.03, 2.55], [6.15, 7.24, 9.32], [8.66, 9.32, 6.28], [9.42, 6.71, 5.05], [3.14, 6.61, 8.81], [6.42, 7.96, 4.58], [7.87, 10.3, 3.98], [7.12, 5.07, 4.16], [3.12, 1.26, 3.65], [0.82, 6.55, 7.37], [7.84, 2.43, 5.03], [9.18, 0.46, 9.85], [6.05, 5.96, 6.84], [1.66, 3.9, 3.61], [3.71, 9.4, 4.05], [8.82, 6.6, 7.66], [0.91, 7.04, 3.28], [5.03, 3.05, 6.93], [10.64, 3.87, 8.98], [1.57, 1.09, 9.14], [7.28, 1.07, 7.9], [5.62, 5.18, 1.97], [0.67, 8.71, 5.28], [10.22, 4.1, 5.7], [1.0, 8.97, 0.15], [5.75, 9.63, 7.65], [4.84, 1.12, 9.05], [0.33, 10.43, 2.56], [5.99, 8.22, 1.57], [3.09, 7.78, 6.52], [5.44, 0.24, 2.55], [2.85, 5.18, 6.51]], "Si": [[2.45, 6.5, 7.34], [5.94, 4.31, 3.31], [9.96, 6.86, 3.52], [6.1, 0.23, 8.62], [8.08, 10.46, 0.21], [3.9, 10.64, 3.02]], "Sn": [[10.09, 7.9, 6.76], [6.91, 1.29, 3.48], [2.46, 8.0, 4.62], [1.16, 0.87, 7.02], [1.38, 3.13, 10.14], [7.12, 5.66, 8.55]], "Zn": [[8.93, 10.64, 7.7], [9.61, 2.22, 5.75], [4.75, 6.94, 2.33], [6.92, 4.23, 0.62], [4.67, 3.04, 8.81], [3.25, 0.01, 8.77], [4.97, 9.61, 0.61], [9.72, 4.98, 0.43], [1.53, 4.16, 5.51], [4.09, 5.38, 10.22], [7.23, 7.49, 0.23], [7.22, 8.67, 2.98], [7.3, 6.52, 5.48], [10.26, 8.9, 1.46], [2.53, 7.85, 10.42], [4.72, 4.82, 6.02], [9.48, 1.99, 1.33], [4.73, 8.01, 8.32], [6.9, 2.74, 6.71], [0.27, 10.23, 9.57], [1.6, 0.04, 1.06], [9.01, 2.67, 9.03], [9.93, 4.91, 7.46]]}}, "density": {"method": "The volume that VASP's r²SCAN+rVV10 gave after the learned potential's quench.", "known_error": "It was 4% from the measured density (root mean square) in 45 oxide glasses and dense films.", "g_per_cm3": 5.43}, "thermal_conductivity": {"method": "Calculated by the harmonic theory of Allen and Feldman, in r²SCAN+rVV10 without spin, by our plane-wave PAW DFT code. That relaxed the cell's atoms again at its volume, to 0.003 eV/Å, and found its force constants by perturbation theory, at 500 eV and Γ. They were interpolated to 4×4×4 wavevectors, with the long-ranged forces of the Born charges. A mode's diffusivity sums its couplings to the others by the heat flux, and we gave that sum's delta function a Gaussian's standard deviation of 1.1 meV, which is four spacings of the lower half of the modes. The modes have Bose–Einstein statistics, and the structure is frozen at every temperature. Anharmonicity, the long free paths of sound waves, any electrons' heat and a film's interfaces are left out.", "known_error": "It usually reads low, and it failed its check on films. For about 55 bulk oxide glasses at room temperature, it gave a median 0.8 of the measured value, and 0.65 to 1.1 for eight in ten. About a quarter of those were measured as diffusivities, which we multiplied by our own heat capacities. For 19 oxide and nitride films the median was 0.8 too, but that range was 0.5 to 1.6, and it predicted the changes between one laboratory's films no better than assuming none. In–Zn and In–Ga–Zn oxides read 0.45 to 0.75, and no oxide of Hf or Zr could be checked. Other temperatures are nearly unchecked, and the cold values can be much lower still, as Si₃N₄'s was at 100 K.", "cautions": ["Some of these results are doubtful; see the notes after them."], "at_300_k_w_per_m_k": 0.717, "along_x_y_and_z_at_300_k_w_per_m_k": [0.767, 0.66, 0.725], "by_temperature_w_per_m_k": {"100 K": 0.438, "150 K": 0.555, "200 K": 0.63, "250 K": 0.681, "300 K": 0.717, "400 K": 0.761, "500 K": 0.786, "600 K": 0.801}, "notes_on_the_results": {"cautions": ["In this cell, some interpolated modes away from Γ are imaginary, and are left out."]}}, "dielectric_response": {"method": "Perturbation theory in r²SCAN+rVV10 by our DFT code, on a shifted 2×2×2 mesh, with the ions' part from the harmonic modes at Γ. One soft mode can dominate that part in a cell.", "known_error": "These weren't themselves checked against measurements. In 356 oxide cells both constants were a median 2% above those of a method in VASP, whose static constant erred by about 25% against measured oxides. That one was 1.6 to 1.8 times too high for five of nine films with much La or Zr, and only 0.4 to 0.6 of the four highest measured constants, those of Nb₂O₅, SrTa₂O₆, LaLuO₃ and a bismuth borate.", "electronic_dielectric_constant": 3.78, "static_dielectric_constant": 13.3, "mean_born_charges_e": {"In": 3.19, "O": -1.98, "Si": 3.19, "Sn": 3.92, "Zn": 2.12}}, "run_times": ["r²SCAN+rVV10 relaxation, perturbation theory with a field and Allen–Feldman sums in our DFT code (97 atoms): 505 s on 16 vCPUs (AMD EPYC)."]}